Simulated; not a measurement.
{"formula": "BeSO4", "space_group": "I-4", "property": "relaxed structure and ground state", "method": {"name": "SCAN", "program": "VASP 6.6.1", "in_general": "The crystal is relaxed with density functional theory in VASP, a plane-wave PAW code, using SCAN, a meta-GGA functional, with spin. DFT starts from a learned potential's guess (PET-MAD or PET-OMat) where that lies near the starting structure, and from the starting structure too where the guess goes far. A few collinear magnetic orders are tried wherever a moment survives, and the relaxation keeps the starting symmetry unless such an order lowers it. All this is at 0 K, for perfectly ordered crystals, without zero-point energy, spin–orbit coupling, a Hubbard U or long-range dispersion forces. VASP gives the energies, forces and stresses, and our own optimiser moves the atoms and the cell, with the stress corrected for the finite cutoff."}, "values": {"volume_Å3_per_atom": 11.39, "density_g_per_cm3": 2.55, "formation_energy_eV_per_atom": -2.024, "band_gap_eV": 7.88, "least_direct_gap_eV": 8.12, "magnetic_order": "none"}, "structure": {"cell": {"a": 4.45, "c": 6.901}, "sites": [["Be", "2a", 0, 0, 0], ["S", "2c", 0, 0.5, 0.25], ["O", "8g", 0.1418, 0.2669, 0.13]], "relaxed_in": "SCAN", "starting_structure": "a measured one from the Crystallography Open Database", "before_relaxation": {"space_group": "I-4", "cell": {"a": 4.49, "c": 6.9}, "sites": [["Be", "2a", 0, 0, 0], ["S", "2c", 0, 0.5, 0.25], ["O", "8g", 0.128, 0.266, 0.12]]}}, "measured": ["Measured at an unlisted temperature: a = 4.490 Å and c = 6.900 Å (Tschermaks Mineralogische und Petrographische Mitteilungen 5, 227, 1955; COD 1528540). The relaxed volume is 1.8% smaller. In the measured cell, the relaxed fractional coordinates put every atom within 0.10 Å of its measured place. One Be atom's 4 nearest O in the measured crystal lie at a mean of 1.56 Å, and in the relaxed one the same atoms lie at a mean of 1.62 Å. Either the calculation or the measurement may be at fault, since published coordinates are often much less sure than the cell."], "notes_on_the_results": {"notes": ["Relaxed BeSO₄: space group I-4, 6 atoms in the primitive cell, 11.39 Å³ per atom, 2.55 g/cm³", "Neighbours: Be has 4 O at 1.62 Å [BeO₄ tetrahedron]. S has 4 O at 1.47 Å. O has 1 S at 1.47 Å and 1 Be at 1.62 Å.", "Formation energy: −2.024 eV per atom, from hcp Be (space group P6_3/mmc), orthorhombic S₈ (space group Fddd) and O₂ molecules.", "Magnetism: no moments survive from a start with parallel spins.", "Band gap (SCAN): 7.88 eV, indirect, from the zone-boundary point k = (0.5, 0, 0.5) to Γ. The least direct gap is 8.12 eV, at Γ. Here k is in the reciprocal axes of the conventional cell."]}, "run_times": {"this_calculation": ["VASP, SCAN single point, 2 runs (6 atoms): 40 s (4×4×4 k-mesh, spin-polarised, light settings) and 50 s (300 k-points) on 4 vCPUs (AMD EPYC).", "The learned potential PET-OMat, finite-difference Hessian to precondition DFT's relaxation (6 atoms): 8 s on 4 vCPUs (AMD EPYC).", "VASP, SCAN relaxation (6 atoms, 4×4×4 k-mesh, 6 steps): 2.2 min on 4 vCPUs (AMD EPYC).", "VASP, SCAN single point with band energies (6 atoms, 5×5×5 k-mesh, bands at 169 k-points): 3.2 min on 4 vCPUs (AMD EPYC).", "Together these used 28 vCPU-minutes."]}}